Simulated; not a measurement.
{"formula": "Ti2VIn", "space_group": "P4/mmm", "property": "magnetic moments under pressure", "method": {"name": "r²SCAN, from cells of slightly less and more volume with the shape and atoms relaxed, at 0 K", "program": "dft", "known_error": "In our tests of r²SCAN on three strongly magnetic metals, the net moment's fall with pressure was within 12% of the measured one in two of them, but three times too small in YFe₂, and in 29 crystals whose d ln m/d ln V was 1 or more, another meta-GGA found no magnetic order in half, and typically differed by a factor of two in the rest."}, "notes": ["The remaining notes are on the crystal's structure and ground state.", "r²SCAN can give a metal moments that are too large, or that the real one lacks, and can choose the wrong order."], "values": {"log_moment_slope_with_log_volume": 1.98, "hydrostatic_bulk_modulus_GPa": 112}, "structure": {"cell": {"a": 3.295, "c": 6.407}, "sites": [["Ti", "2g", 0, 0, 0.2175], ["V", "1c", 0.5, 0.5, 0], ["In", "1d", 0.5, 0.5, 0.5]], "relaxed_in": "r²SCAN", "starting_structure": "a calculated one from the Open Quantum Materials Database"}, "ground_state": {"method": "r²SCAN", "program": "dft", "energy_above_hull_meV_per_atom": 0, "magnetic_order": "antiferromagnetic"}, "notes_on_the_results": {"notes": ["With 2% less and more volume (steps of 0.02 in ln V), and the shape and atoms relaxed, in the same magnetic order, the pressure changes by +2.35 and −2.15 GPa, which is a bulk modulus of 112 GPa. Each 1% of volume changes a by 0.33% and c by 0.34%.", "The integral of the spin density's size, which is 0.69 μB per atom, changes by −3.90% when squeezed and by +4.01% when stretched, so d ln m/d ln V is 1.98."]}, "run_times": {"this_property": ["r²SCAN relaxation in a fixed cell, 5 runs (8 atoms, 676 k-points, spin-polarised): from 11 s (1 step) to 27 s (3 steps) on 16 vCPUs (AMD EPYC), summing to 84 s."]}}